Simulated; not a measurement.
{"formula": "GdSI", "space_group": "Pmmn", "property": "lattice thermal conductivity", "of": {"temperature_K": 300}, "method": {"name": "the phonons' Boltzmann equation with three-phonon, four-phonon and isotope scattering but none by spins, and wave-like tunnelling between branches, on forces from r²SCAN+rVV10", "program": "The DFT code, phono3py 4.13 and FourPhonon 1.3, with our own scripts for the force constants", "known_error": "In our test of r²SCAN+rVV10 near 300 K on 14 crystals of layers or chains, and none of molecules, it was typically a factor of 1.4 from the measured value, and mostly too high. None of those was a metal or a magnet, or held hydrogen."}, "notes": ["The crystal is taken as perfectly ordered, and any mixing of its elements on one kind of site, as in a solid solution, would usually lower the conductivity, and greatly if their masses differ widely.", "The conductivity is a mean over directions, for the perfect lattice as it is at 0 K, whether or not that survives to this temperature.", "The force constants were fitted to the forces in 76 randomly displaced supercells, with Born charges found by perturbation theory with PBEsol, on the crystal as relaxed in that.", "Across weak bonds the value is the least sure: in three layered crystals, other random supercells moved it by 11 to 24%, and the ratio of the best direction to the worst by up to 37%.", "The strongest bonds set the cubic forces' share, which says little of a loosely held atom.", "The carriers' medians are weighted by the heat that each mode carries, and that of the free path needn't be the product of the other two. These medians follow whichever modes still carry the heat, so more scattering can raise them.", "The carriers' speed along a direction is only its part that way, and the figures that name no direction are of the mean.", "Branches are counted from the lowest at each wavevector.", "The phonons' mesh has 1,989 wavevectors, and a listed mode's share of the heat is that of all its equivalent wavevectors together. The modes nearest Γ also stand for the longer waves that the mesh misses, so their shares, and those of the lowest frequencies, depend on the mesh. The four-phonon rates are sampled at random, so the lifetime and share of a mode that is scattered mostly that way can be far off.", "Tunnelling between branches is in the conductivity, and is left out of the shares of the heat and of the medians.", "The heat capacity and the diffusivity too are the vibrations' alone.", "Wavevectors q are in the reciprocal axes of the conventional cell.", "The values leave out spin–orbit coupling.", "The remaining notes are on the crystal's structure and ground state.", "The gap in r²SCAN+rVV10 is typically 20 to 30% too narrow, by our tests.", "With spin–orbit coupling a gap in r²SCAN+rVV10 is usually too narrow, so it needn't be nearer the real one than the gap without.", "r²SCAN+rVV10 can choose the wrong magnetic order, or give one to a crystal that really has none."], "caution": "Some of these results are doubtful; see the notes after them.", "values": {"conductivity_W_per_m_K": 2.0, "conductivity_by_axis_W_per_m_K": {"a": 2.8, "b": 2.7, "c": 0.42}, "isotopically_pure_conductivity_W_per_m_K": 2.0, "conductivity_in_100_nm_grains_W_per_m_K": 1.6, "conductivity_by_axis_within_one_100_nm_grain_W_per_m_K": {"a": 2.2, "b": 2.3, "c": 0.32}, "frequency_below_which_heat_is_carried_in_100_nm_grains_cm-1": {"50%": 61, "90%": 234}, "percent_of_heat_by_the_lowest_three_branches_in_100_nm_grains": 33, "lattice_thermal_diffusivity_mm2_per_s": 1.7, "isochoric_heat_capacity_MJ_per_m3_K": 1.13, "heat_carriers": {"median_free_path_nm": 8.7, "median_speed_km_per_s": 1.5, "median_lifetime_ps": 6.7, "percent_of_heat_capacity_that_carries_half_the_heat": 8.5}, "heat_carriers_along_the_best_direction": {"median_speed_km_per_s": 1.2, "median_lifetime_ps": 8.0, "percent_of_heat_capacity_that_carries_half_the_heat": 4.5}, "heat_carriers_along_the_worst_direction": {"median_speed_km_per_s": 0.84, "median_lifetime_ps": 14, "percent_of_heat_capacity_that_carries_half_the_heat": 0.51}, "frequency_below_which_heat_is_carried_cm-1": {"50%": 54, "90%": 226}, "percent_of_heat_by_frequency_cm-1": {"0 to 50": 46, "50 to 100": 27, "100 to 150": 12, "150 to 200": 0, "200 to 250": 7, "250 to 300": 6, "over 300": 2}, "percent_of_heat_by_branch": {"1": 10, "2": 15, "3": 17, "4": 9, "5": 8, "6": 6, "7 to 18": 36}, "modes_that_carry_the_most_heat": [{"branch": 2, "at": "q = (0, 1/13, 0)", "equivalent_wavevectors": 2, "frequency_cm-1": 9, "speed_km_per_s": 1.9, "lifetime_ps": 330, "percent_of_heat": 2.6}, {"branch": 3, "at": "q = (1/17, 0, 0)", "equivalent_wavevectors": 2, "frequency_cm-1": 16, "speed_km_per_s": 3.4, "lifetime_ps": 93, "percent_of_heat": 2.2}, {"branch": 2, "at": "q = (1/17, 0, 0)", "equivalent_wavevectors": 2, "frequency_cm-1": 9, "speed_km_per_s": 1.9, "lifetime_ps": 200, "percent_of_heat": 1.5}, {"branch": 3, "at": "q = (1/17, 0, 1/9)", "equivalent_wavevectors": 4, "frequency_cm-1": 18, "speed_km_per_s": 3.1, "lifetime_ps": 28, "percent_of_heat": 0.9}, {"branch": 2, "at": "q = (1/17, 0, 1/9)", "equivalent_wavevectors": 4, "frequency_cm-1": 10, "speed_km_per_s": 1.7, "lifetime_ps": 87, "percent_of_heat": 0.9}, {"branch": 2, "at": "q = (1/17, 1/13, 1/9)", "equivalent_wavevectors": 8, "frequency_cm-1": 16, "speed_km_per_s": 1.8, "lifetime_ps": 40, "percent_of_heat": 0.8}, {"branch": 2, "at": "q = (1/17, 1/13, 0)", "equivalent_wavevectors": 4, "frequency_cm-1": 14, "speed_km_per_s": 1.9, "lifetime_ps": 64, "percent_of_heat": 0.8}, {"branch": 1, "at": "q = (0, 1/13, 0)", "equivalent_wavevectors": 2, "frequency_cm-1": 6, "speed_km_per_s": 1.4, "lifetime_ps": 140, "percent_of_heat": 0.6}], "heat_capacity_weighted_anharmonic_linewidth_percent_of_frequency": 2.1, "cubic_forces_at_classical_thermal_displacements_percent_of_harmonic": 19, "four_phonon_percent_of_heat_carrying_phonons_scattering": 28, "tunnelling_percent_of_conductivity": 3}, "structure": {"origin_choice": 2, "cell": {"a": 4.232, "b": 5.376, "c": 9.202}, "sites": [["Gd", "2a", 0.25, 0.25, 0.1248], ["S", "2b", 0.25, 0.75, 0.0688], ["I", "2b", 0.25, 0.75, 0.6346]], "relaxed_in": "r²SCAN+rVV10", "starting_structure": "a calculated one from the Materials Project"}, "ground_state": {"method": "r²SCAN+rVV10", "program": "dft", "energy_above_hull_meV_per_atom": 14, "magnetic_order": "antiferromagnetic"}, "notes_on_the_results": {"notes": ["The forces are those of the antiferromagnetic state that was calculated, at 0 K. Its spins then have less symmetry than the crystal, so the fit averages the force constants over their domains, and misses the harmonic forces by 1.2%. Heat that the spins carry is left out, and so is their scattering of phonons. That scattering would lower the lattice's part, above all where the spins are disordered. In our test at 300 K, MnF₂, MnO and MnTe, and NiO and Fe₂O₃ with a U, came out at 0.7 to 1.4 times their measured conductivities, but Cr₂O₃ at 3.4 times.", "The conductivity would be 58% higher without four-phonon scattering, and unchanged in the relaxation-time approximation. The rise without four-phonon scattering is more than those collisions' share suggests, partly since it rests on modes with little other scattering, which are sampled coarsely.", "Our own correction for the longest sound waves, which phono3py's mesh samples poorly, gives 6% of the conductivity.", "The grains' walls are taken to scatter every phonon. The conductivity in grains includes 0.07 W/(m K) of tunnelling, which was calculated again with the walls' scattering added to the modes' widths. The values by axis within one grain include tunnelling.", "Tunnelling isn't calculated again for the mean values without four-phonon scattering and with one isotope of each element, but is held at 0.07 W/(m K).", "By the fitted force constants, the lowest optical mode at Γ is 33 cm⁻¹, moving the atoms mostly along b, with 60% of its kinetic energy on I and 34% on Gd; and the lowest mode of the waves that double the cell, at q = (0, 0, 1/2), is 18 cm⁻¹, moving the atoms mostly along b, with 78% of its kinetic energy on Gd and 15% on S. Under 40 cm⁻¹ the fit can be off by tens of cm⁻¹, and can hide a weak instability. A mode can be low because its atoms are heavy, so these shares needn't show which atom is held most loosely.", "A separate calculation of its harmonic spectrum, by frozen waves, found no imaginary mode at its own wavevectors.", "The remaining notes are on the crystal's structure and ground state.", "The crystal lies 14 meV per atom above another structure of this formula, one built by analogy with a form of SmSI, in space group R-3m."]}, "run_times": {"this_property": ["Drawing of randomly displaced supercells: 1 s on 4 vCPUs (AMD EPYC).", "r²SCAN+rVV10 single point, 80 runs (spin-polarised): from 15 s (48 atoms, 2 k-points) to 55 s (60 atoms, 6 k-points) on 16 vCPUs (AMD EPYC), summing to 39 min.", "PBEsol single point (12 atoms, 32 k-points, spin-polarised): 15 s on 4 vCPUs (AMD EPYC).", "PBEsol relaxation, 2 runs (12 atoms, spin-polarised): 12 s (100 k-points, 2 steps) and 14 s (32 k-points, 7 steps) on 16 vCPUs (AMD EPYC).", "PBEsol single point with band energies, 3 runs (12 atoms, 100 k-points, spin-polarised): from 13 s (bands at 20 k-points) to 20 s (bands at 69 k-points) on 16 vCPUs (AMD EPYC), summing to 51 s.", "PBEsol DFPT permittivity and Born charges with their ground state (12 atoms, 45 k-points, further k-points of its own for the field's response, spin-polarised): 82 s on 16 vCPUs (AMD EPYC).", "phono3py and FourPhonon, phonon Boltzmann transport with three-phonon scattering and randomly sampled four-phonon processes, after a fit of force constants to given forces (6 atoms, 1,989 three-phonon q-points): 4.7 min on 16 vCPUs (AMD EPYC).", "Together these used 12 vCPU-hours."]}}